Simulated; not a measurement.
{"formula": "BaLa4Mg5", "space_group": "P4/mmm", "property": "relaxed structure and formation energy", "method": {"name": "r²SCAN", "program": "dft", "known_error": "On alloys and other crystals with few anions or none in our tests, it missed measured formation enthalpies by 0.05 eV per atom and volumes by 1.5% on average. Its competing phases and elements may have used any of our builds. Put on one zero, their energies agreed within 0.13 meV per atom in nine of ten, but about one magnetic run in fifty ended in another state."}, "notes": ["A learned potential took the relaxation's first steps, and DFT finished it. No distortion of lower symmetry was looked for, except any that an order of spins or orbitals brings, so the crystal may be unstable against one.", "The hull is built from a list of measured and predicted phases of these elements, in the same method. Most of those were relaxed by a learned potential and then loosely by DFT, which in a few left the potential's cell as it was.", "The states at the Fermi level are averaged over about 0.1 eV.", "A label such as La1 counts that element's sites, in the structure's order.", "The formation energy is relative to bcc Ba, double hcp La and hcp Mg.", "Our list of phases has no other structure of this formula, so none was compared."], "caution": "Some of these results are doubtful; see the notes after them.", "values": {"formation_energy_eV_per_atom": -0.104, "energy_above_hull_meV_per_atom": 16, "cohesive_energy_eV_per_atom": 2.74, "band_gap_eV": 0.0, "states_at_fermi_level_per_eV_per_atom": 0.93, "unenhanced_sommerfeld_coefficient_mJ_per_K2_per_mol_of_atoms": 2.19, "density_g_per_cm3": 4.05, "volume_Å3_per_atom": 33.36, "magnetic_order": "ferrimagnetic", "kind_of_order_is_decided_in_this_method": false, "net_moment_μB_per_formula_unit": 0.13, "dimensions_of_bonding": 3, "is_polar": false, "nearest_neighbours_Å": {"La–Mg": 3.44, "Ba–Mg": 3.77}, "neighbours": {"Ba": "8 Mg at 3.77 Å and 4 Ba at 4.03 Å", "La1": "8 Mg (4 at 3.44 and 4 at 3.45 Å) and 5 La (1 at 3.88 and 4 at 4.03 Å)", "La2": "8 Mg at 3.46 Å and 6 La (1 at 3.88, 1 at 3.93 and 4 at 4.03 Å)", "Mg1": "8 La at 3.46 Å", "Mg2": "4 La at 3.45 Å and 4 Ba at 3.77 Å", "Mg3": "8 La (4 at 3.44 and 4 at 3.46 Å)"}, "shortest_distances_of_other_pairs_Å": {"Mg–Mg": 3.87}, "lowest_mixture_of_other_formulas": [{"formula": "LaMg", "space_group": "Pm-3m", "share_of_atoms": 0.6, "formation_energy_eV_per_atom": -0.125, "structure_is_from": "the Materials Project"}, {"formula": "LaMg2", "space_group": "Fd-3m", "share_of_atoms": 0.3, "formation_energy_eV_per_atom": -0.15, "structure_is_from": "the Materials Project"}, {"formula": "Ba", "share_of_atoms": 0.1}], "energy_above_that_mixture_meV_per_atom": 16}, "structure": {"cell": {"a": 4.031, "c": 20.526}, "sites": [["Ba", "1a", 0, 0, 0], ["La", "2g", 0, 0, 0.215], ["La", "2g", 0, 0, 0.4043], ["Mg", "1d", 0.5, 0.5, 0.5], ["Mg", "2h", 0.5, 0.5, 0.1204], ["Mg", "2h", 0.5, 0.5, 0.309]], "relaxed_in": "r²SCAN", "before_relaxation": {"source": "a calculated one from the Alexandria database", "space_group": "P4/mmm", "cell": {"a": 4.014, "c": 20.453}, "sites": [["Ba", "1a", 0, 0, 0], ["La", "2g", 0, 0, 0.2153], ["La", "2g", 0, 0, 0.4045], ["Mg", "1d", 0.5, 0.5, 0.5], ["Mg", "2h", 0.5, 0.5, 0.1199], ["Mg", "2h", 0.5, 0.5, 0.3091]]}}, "notes_on_the_results": {"notes": ["The relaxed crystal is itself among the listed phases, one from Alexandria.", "The magnetic order is undecided, since the lowest states are too close to rank with confidence. DFT often gives a metal weak moments that the real one lacks, so this one's may not be real."]}, "run_times": {"relaxation_and_ground_state": ["The learned potential PET-MAD, first guess at the structure, which DFT may not use (10 atoms): 9 s on 4 vCPUs (AMD EPYC).", "r²SCAN single point, 7 runs (10 atoms): from 10 s (98 k-points, light settings) to 36 s (98 k-points, spin-polarised, light settings) on 4 vCPUs (AMD EPYC), summing to 2.6 min.", "r²SCAN single point, 4 runs (spin-polarised): from 11 s (20 atoms, 49 k-points, light settings) to 27 s (10 atoms, 288 k-points) on 16 vCPUs (AMD EPYC), summing to 70 s.", "r²SCAN relaxation (10 atoms, 128 k-points, spin-polarised, 5 steps): 29 s on 16 vCPUs (AMD EPYC).", "r²SCAN single point with band energies (10 atoms, 288 k-points, bands at 96 k-points, spin-polarised): 41 s on 16 vCPUs (AMD EPYC).", "Together these used 48 vCPU-minutes."]}}